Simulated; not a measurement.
{"material": "amorphous Sr₀.₇Y₀.₃O₁.₁₅ on Ge", "family": "amorphous insulators on silicon, germanium and other cubic channels", "design": {"channel": "Ge", "host": "Sr", "guest": "Y", "share": 0.3, "nitrogen": 0}, "what": "one cell of amorphous Sr₀.₇Y₀.₃O₁.₁₅", "formula": "Sr33Y14O54", "method": "Quenched from the melt with the learned potential PET-MAD, which also gave the vibrations, and relaxed with its cell in r²SCAN (our DFT code). The gap with vibrations is from one snapshot, so its difference from the gap at rest is noisy. A gap is at Γ. It passes over one filled level for every 20 anions, and up to as many empty ones that are spread over fewer than ten atoms. Our DFT code is version 0.2.0, and VASP is version 6.6.1, in our patched build r10. PET-MAD gives forces in two ways, as the gradient of its energy and by a quicker direct prediction, which needn't agree with it. This cell was quenched with the gradient, and the glasses in the method's own check against measurements with the direct forces. The optical permittivity is from r²SCAN in VASP.", "check_against_measurements": {"summary": "This method failed its check, against internal photoemission from one group on 12 channels and photoemission from seven groups on silicon. Between channels, a change in the insulator's conduction edge over the channel's valence edge was 0.68 eV off (root mean square), where 0.5 was allowed and predicting no change gives 0.70. A change of insulator was 0.69 eV off for electrons, against 0.64, and 0.87 for holes, against 0.92. Without silica, both were about twice as far off as predicting no change. Against internal photoemission, the conduction edges of insulators other than silica lay 0.5 eV too low on silicon, on average, and 0.5 eV too high on germanium. Barriers for holes were 0.7 eV too high on average, and Al₂O₃'s and HfO₂'s on silicon 0.9 to 2.3 eV too high. Nine of the alloy channels weren't compared, SiGe among them. The channel's gap, which the barrier for electrons subtracts, is unchecked, as are the density, the permittivity and the bonds.", "properties": {}}, "caveats": ["By our own rule, a cell is partly crystallised if its cations' strongest Bragg peak is over half a perfect crystal's. Glassy ones have 0.15 to 0.4 of it, and some lie between.", "The hybrid's gaps of these glasses can miss those of real films by about 2 eV either way. Silica's is 9.9 eV against a measured 8.9 (Afanas'ev and Stesmans, 2000)."], "quench_ps": 13.8, "partly_crystallised": false, "density_g_cm3": 4.44, "optical_permittivity_zz": 3.419, "gap_ev": {"r2scan": 2.92, "hse06": 3.863, "dielectric_dependent_pbe0": 4.952, "dielectric_dependent_pbe0_with_vibrations": 4.764}, "cations": {"Sr": {"anions_around": 5.182, "median_bond_angstrom": 2.494}, "Y": {"anions_around": 5.286, "median_bond_angstrom": 2.24}}, "largest_force_left_ev_angstrom": 0.05, "structure_from_learned_potential": {"lattice_angstrom": [[12.394, 0.0, 0.0], [0.0, 12.394, 0.0], [0.0, 0.0, 12.394]], "sites_fractional": [["O", 0.4616, 0.9084, 0.8427], ["Sr", 0.0557, 0.7941, 0.8502], ["Sr", 0.2213, 0.2977, 0.9198], ["Sr", 0.7347, 0.0887, 0.1253], ["Y", 0.3694, 0.775, 0.92], ["O", 0.6914, 0.8158, 0.52], ["Y", 0.9659, 0.8872, 0.1578], ["Sr", 0.5371, 0.878, 0.1701], ["Sr", 0.2575, 0.9439, 0.4058], ["Sr", 0.534, 0.8976, 0.654], ["O", 0.3458, 0.3906, 0.0318], ["O", 0.0719, 0.3926, 0.994], ["Sr", 0.046, 0.4299, 0.373], ["Sr", 0.1824, 0.5529, 0.8673], ["O", 0.1273, 0.8697, 0.2201], ["O", 0.4043, 0.5023, 0.2898], ["O", 0.2432, 0.7269, 0.8133], ["O", 0.6396, 0.9627, 0.0132], ["Sr", 0.1106, 0.1127, 0.6791], ["O", 0.9434, 0.9007, 0.9738], ["Sr", 0.4515, 0.2524, 0.1177], ["Sr", 0.6818, 0.1492, 0.603], ["O", 0.337, 0.5009, 0.5534], ["O", 0.3675, 0.1394, 0.2621], ["O", 0.1781, 0.1381, 0.017], ["Y", 0.4238, 0.5906, 0.6882], ["O", 0.8334, 0.5113, 0.6859], ["Y", 0.5407, 0.6069, 0.205], ["O", 0.9781, 0.1582, 0.8304], ["Sr", 0.486, 0.4165, 0.454], ["O", 0.1597, 0.5833, 0.2777], ["O", 0.1885, 0.7804, 0.4608], ["Sr", 0.745, 0.4818, 0.5163], ["O", 0.1398, 0.3109, 0.497], ["Y", 0.571, 0.0651, 0.8817], ["O", 0.3237, 0.8972, 0.0479], ["O", 0.1359, 0.978, 0.8205], ["Sr", 0.0535, 0.5674, 0.0951], ["Y", 0.9787, 0.59, 0.6288], ["Y", 0.2446, 0.2315, 0.3699], ["O", 0.4571, 0.6897, 0.0571], ["Y", 0.7413, 0.9443, 0.4097], ["Sr", 0.5424, 0.1486, 0.3539], ["O", 0.6561, 0.3098, 0.4593], ["Y", 0.2306, 0.3843, 0.6299], ["O", 0.8777, 0.8805, 0.3162], ["Sr", 0.3099, 0.0305, 0.8946], ["O", 0.0922, 0.4739, 0.7007], ["O", 0.5706, 0.4373, 0.8618], ["Sr", 0.8065, 0.825, 0.6751], ["O", 0.5832, 0.5466, 0.6149], ["O", 0.004, 0.619, 0.9146], ["Sr", 0.7926, 0.6951, 0.2894], ["O", 0.6437, 0.9977, 0.2777], ["O", 0.9178, 0.3108, 0.2823], ["O", 0.4391, 0.1654, 0.947], ["O", 0.383, 0.2545, 0.4846], ["O", 0.6969, 0.9813, 0.7426], ["O", 0.5317, 0.0431, 0.5178], ["Sr", 0.8187, 0.0392, 0.8705], ["O", 0.2653, 0.0077, 0.5888], ["O", 0.7041, 0.1723, 0.9334], ["O", 0.7403, 0.7169, 0.8202], ["Y", 0.2752, 0.471, 0.1792], ["O", 0.4914, 0.6559, 0.8407], ["Sr", 0.23, 0.0341, 0.1672], ["Sr", 0.0378, 0.2616, 0.1329], ["Sr", 0.8361, 0.6725, 0.9911], ["Sr", 0.2224, 0.8213, 0.6443], ["O", 0.2684, 0.2268, 0.7223], ["Sr", 0.9438, 0.4214, 0.8472], ["Y", 0.4523, 0.523, 0.9669], ["O", 0.5591, 0.4715, 0.0969], ["Sr", 0.9529, 0.1208, 0.3509], ["O", 0.4431, 0.7455, 0.3013], ["Sr", 0.5558, 0.6989, 0.4664], ["O", 0.9537, 0.0731, 0.1328], ["O", 0.671, 0.7237, 0.1461], ["Sr", 0.4523, 0.302, 0.8054], ["Y", 0.3927, 0.1278, 0.6017], ["O", 0.2451, 0.6005, 0.0499], ["Sr", 0.2795, 0.7476, 0.1701], ["O", 0.9363, 0.7057, 0.1648], ["Y", 0.6872, 0.552, 0.7857], ["O", 0.8216, 0.0709, 0.4887], ["O", 0.6343, 0.2402, 0.1856], ["O", 0.9334, 0.5774, 0.4573], ["O", 0.1437, 0.0923, 0.3497], ["Sr", 0.0417, 0.7326, 0.3585], ["O", 0.5182, 0.1445, 0.722], ["O", 0.787, 0.4957, 0.9257], ["O", 0.1806, 0.3382, 0.245], ["Sr", 0.6134, 0.7872, 0.9403], ["Sr", 0.6808, 0.3563, 0.9985], ["Sr", 0.3041, 0.6346, 0.4163], ["O", 0.6547, 0.5589, 0.3489], ["O", 0.3331, 0.4594, 0.7852], ["Y", 0.0428, 0.0551, 0.9494], ["O", 0.9946, 0.7578, 0.6686], ["O", 0.4108, 0.7409, 0.594], ["Sr", 0.7286, 0.3642, 0.2853]]}, "structure_after_r2scan": {"lattice_angstrom": [[12.737, -0.103, -0.02], [-0.103, 12.188, 0.611], [-0.02, 0.611, 12.078]], "sites_fractional": [["O", 0.4264, 0.9629, 0.7861], ["Sr", 0.0451, 0.8244, 0.855], ["Sr", 0.2268, 0.3286, 0.9443], ["Sr", 0.7221, 0.0804, 0.111], ["Y", 0.365, 0.8133, 0.8919], ["O", 0.7002, 0.7922, 0.532], ["Y", 0.9453, 0.8772, 0.1388], ["Sr", 0.502, 0.9028, 0.1645], ["Sr", 0.3872, 0.8894, 0.4237], ["Sr", 0.5512, 0.8496, 0.6748], ["O", 0.3608, 0.3843, 0.0647], ["O", 0.0728, 0.3984, 0.0159], ["Sr", 0.0501, 0.4232, 0.388], ["Sr", 0.1758, 0.5922, 0.851], ["O", 0.1075, 0.8501, 0.1671], ["O", 0.4166, 0.5073, 0.3023], ["O", 0.2263, 0.7783, 0.8021], ["O", 0.6071, 0.9627, 0.0069], ["Sr", 0.104, 0.153, 0.6867], ["O", 0.9207, 0.9293, 0.9575], ["Sr", 0.4337, 0.2103, 0.1216], ["Sr", 0.6732, 0.1256, 0.5861], ["O", 0.36, 0.4786, 0.5713], ["O", 0.3945, 0.0401, 0.2593], ["O", 0.1767, 0.1468, 0.0385], ["Y", 0.4449, 0.5789, 0.6958], ["O", 0.839, 0.5061, 0.6843], ["Y", 0.552, 0.6115, 0.204], ["O", 0.9741, 0.2036, 0.8367], ["Sr", 0.4901, 0.3886, 0.4609], ["O", 0.1753, 0.5833, 0.2809], ["O", 0.217, 0.7945, 0.4387], ["Sr", 0.7506, 0.4509, 0.5205], ["O", 0.1411, 0.3038, 0.5323], ["Y", 0.5652, 0.0739, 0.8621], ["O", 0.3278, 0.9069, 0.0347], ["O", 0.1164, 0.0118, 0.8359], ["Sr", 0.0678, 0.5736, 0.0962], ["Y", 0.9707, 0.6064, 0.6263], ["Y", 0.225, 0.1982, 0.4222], ["O", 0.4585, 0.706, 0.0572], ["Y", 0.751, 0.914, 0.4035], ["Sr", 0.5405, 0.1275, 0.3532], ["O", 0.6597, 0.2875, 0.4506], ["Y", 0.2251, 0.4007, 0.6532], ["O", 0.8855, 0.8621, 0.3138], ["Sr", 0.2909, 0.0639, 0.8988], ["O", 0.092, 0.4986, 0.6977], ["O", 0.545, 0.4733, 0.8451], ["Sr", 0.8143, 0.8497, 0.6748], ["O", 0.5981, 0.5285, 0.6147], ["O", 0.0015, 0.6324, 0.9131], ["Sr", 0.8113, 0.6695, 0.2963], ["O", 0.6457, 0.9854, 0.2825], ["O", 0.9183, 0.307, 0.3019], ["O", 0.4465, 0.1784, 0.9367], ["O", 0.3949, 0.2155, 0.4621], ["O", 0.6862, 0.9855, 0.748], ["O", 0.5129, 0.004, 0.5312], ["Sr", 0.8212, 0.0736, 0.8438], ["O", 0.2363, 0.0565, 0.5711], ["O", 0.6971, 0.1766, 0.9191], ["O", 0.7343, 0.7146, 0.8156], ["Y", 0.2871, 0.4627, 0.2018], ["O", 0.4751, 0.6988, 0.8244], ["Sr", 0.2145, 0.0085, 0.1947], ["Sr", 0.0562, 0.2548, 0.1685], ["Sr", 0.8312, 0.6438, 0.9924], ["Sr", 0.177, 0.862, 0.6134], ["O", 0.26, 0.2464, 0.7561], ["Sr", 0.9453, 0.4078, 0.8595], ["Y", 0.4368, 0.5426, 0.9744], ["O", 0.566, 0.4963, 0.0864], ["Sr", 0.9371, 0.0977, 0.3468], ["O", 0.451, 0.7491, 0.3067], ["Sr", 0.5778, 0.6732, 0.4612], ["O", 0.9373, 0.0736, 0.1337], ["O", 0.6892, 0.7147, 0.1424], ["Sr", 0.4461, 0.3183, 0.7878], ["Y", 0.4018, 0.0973, 0.617], ["O", 0.2598, 0.5923, 0.0403], ["Sr", 0.2866, 0.7417, 0.1559], ["O", 0.9336, 0.6901, 0.1563], ["Y", 0.6987, 0.5496, 0.7767], ["O", 0.8194, 0.0263, 0.5062], ["O", 0.6203, 0.2303, 0.1757], ["O", 0.946, 0.5818, 0.4525], ["O", 0.1183, 0.1053, 0.3271], ["Sr", 0.0645, 0.7367, 0.3445], ["O", 0.5279, 0.1835, 0.6959], ["O", 0.7808, 0.4718, 0.9245], ["O", 0.193, 0.3328, 0.2836], ["Sr", 0.6219, 0.7799, 0.9606], ["Sr", 0.6429, 0.3506, 0.9902], ["Sr", 0.3183, 0.6268, 0.4247], ["O", 0.6668, 0.5379, 0.3491], ["O", 0.3202, 0.4795, 0.8038], ["Y", 0.0326, 0.0852, 0.9648], ["O", 0.9963, 0.7805, 0.6579], ["O", 0.4353, 0.7248, 0.571], ["Sr", 0.7279, 0.3535, 0.273]]}, "run_times": ["r²SCAN and HSE06 on the channel's crystal in our DFT code (8 atoms): 44 s on 16 vCPUs (Intel Xeon).", "melt and quench of the insulator on the channel with PET-MAD, 10 runs (233 atoms): 493 to 1,026 s each on 16 vCPUs (AMD EPYC, Intel Xeon).", "r²SCAN relaxation of the stack in our DFT code, 10 runs (233 atoms): 293 to 1,273 s each on 16 vCPUs (AMD EPYC, Intel Xeon).", "melt, quench and vibrations of the glass with PET-MAD, on its energy's gradient, 6 runs (101 atoms): 2,826 to 2,893 s each on 4 vCPUs (AMD EPYC).", "r²SCAN relaxation of the glass in our DFT code, 6 runs (101 atoms): 146 to 767 s each on 16 vCPUs (AMD EPYC, Intel Xeon).", "levels of the glass in our DFT code, once with HSE06 and twice with dielectric-dependent PBE0, 6 runs (101 atoms): 266 to 1,046 s each on 16 vCPUs (AMD EPYC, Intel Xeon)."]}